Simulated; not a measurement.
{"formula": "RbTmCl4", "space_group": "C2/c", "property": "orbital make-up of the electronic states", "method": {"name": "r²SCAN+rVV10, with Löwdin's projections of the states", "program": "our DFT code", "known_error": "In our tests on 61 crystals, our DFT code and VASP agreed within 0.05 eV on a centre and 1 point on a share nine times in ten, but another choice of orbitals often changes a share by 10 to 60% of itself, and typically moves a centre by 0.1 eV, or by 0.3 for an early metal's d and 0.7 for a metal's p."}, "notes": ["Our DFT code projects the states on free atoms' orbitals, made orthogonal by Löwdin's method, and our own script averages over energy, so counts and shares are approximate.", "A shell's centre is the mean energy of the middle 80% of its filled states, over all its element's atoms, and its marks are the means around their 10% and 90% points. Its count includes its share of the bonds, so a formally empty shell has one too.", "Energies are from the valence-band top, and states are counted down to −17 eV. A shell may have gaps between its marks, so its centre is a mean and needn't be a level. Weight in a distant band can pull a mark far out, and the centre too.", "The shares of the highest filled and the lowest empty state are means over any states that are degenerate with them. Those within 0.3 eV can differ, since a flatter band nearby can outweigh that state.", "The rest of the states lies in shells that aren't named, such as most elements' outer s, or in no orbital, as between the atoms. Most metals' empty p shells aren't projected on, so their neighbours' counts and shares take in part of that weight.", "The d shell of Tm is wide enough to take in part of the neighbours' states, so its weight in the filled states can be too high.", "These states are calculated without spin–orbit coupling, which would split Rb 4p.", "The remaining notes are on the crystal's structure and ground state.", "Tm is calculated as trivalent, with its 4f electrons held in the core, so their moment and levels are left out. Its PAW file is pslibrary's, regenerated with an added f projector that was set by agreement with VASP.", "Tm's empty 4f level may really lie below the conduction band, and narrow the gap.", "The gap in r²SCAN+rVV10 is usually too narrow, unless a real 4f level lies inside it."], "caution": "The crystal's structure or ground state is in some doubt; see the notes after the results.", "values": {"filled_shells": {"Rb 4p": {"electrons_per_atom": 6.0, "centre_eV": -8.44, "lower_mark_eV": -8.5, "upper_mark_eV": -8.4}, "Tm 5d": {"electrons_per_atom": 1.7, "centre_eV": null, "lower_mark_eV": null, "upper_mark_eV": -0.9}, "Cl 3p": {"electrons_per_atom": 5.5, "centre_eV": -1.4, "lower_mark_eV": -2.7, "upper_mark_eV": -0.3}}, "shares_within_0.3_eV_of_the_valence_band_top_percent": {"Cl 3p": 98, "Tm 5d": 1, "the rest": 1}, "shares_within_0.3_eV_of_the_conduction_band_bottom_percent": {"Tm 5d": 78, "Cl 3p": 10, "the rest": 12}, "shares_of_the_highest_filled_state_percent": {"Cl 3p": 98, "Tm 5d": 1, "the rest": 1}, "shares_of_the_lowest_empty_state_percent": {"Tm 5d": 76, "Cl 3p": 7, "the rest": 17}}, "structure": {"cell": {"a": 9.45, "b": 14.253, "c": 6.606, "beta": 123.79}, "sites": [["Rb", "4e", 0, 0.3645, 0.25], ["Tm", "4e", 0, 0.9143, 0.25], ["Cl", "8f", 0.2003, 0.0422, 0.2128], ["Cl", "8f", 0.1588, 0.2079, 0.6843]], "relaxed_in": "r²SCAN+rVV10", "starting_structure": "a calculated one from the Alexandria database"}, "ground_state": {"method": "r²SCAN+rVV10", "program": "our DFT code", "energy_above_hull_meV_per_atom": 42, "magnetic_order_without_4f_moments": "none"}, "notes_on_the_results": {"notes": ["Part of Tm 5d lies far down, among the s bands, which pull its lower mark down to −13.7 eV, and can pull its centre too, which comes out at −3.68 eV, so neither is given as a value.", "The highest energy at which Rb 4p holds most of the states is −8.37 eV, and the next band begins 5.05 eV above that.", "The remaining notes are on the crystal's structure and ground state.", "The crystal's relaxation moved far from the starting structure."]}, "run_times": {"this_property": ["Our DFT code, r²SCAN+rVV10 single point with density of states (12 atoms, 5×5×5 k-mesh, 10×10×10 k-mesh for the density of states): 62 s on 16 vCPUs (Intel Xeon)."]}}